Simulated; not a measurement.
{"formula": "Rb2PoCl6", "space_group": "Fm-3m", "property": "relaxed structure and formation energy", "method": {"name": "r²SCAN+rVV10", "program": "our DFT code", "known_error": "On compounds with a large volume per atom in our tests, it missed measured formation enthalpies by 0.06 eV per atom and volumes by 1.7% on average."}, "notes": ["A learned potential took the relaxation's first steps, and DFT finished it. No distortion of lower symmetry was looked for, except any that an order of spins or orbitals brings, so the crystal may be unstable against one.", "The values with spin–orbit coupling rest on a further run, with no atom moved. All the others leave it out. In our tests on six compounds, our DFT code and VASP differed by 0.01 eV per atom on average in the coupling's effect on the formation energy.", "The hull is built from a list of measured and predicted phases of these elements, in the same method. Most of those were relaxed by a learned potential and then loosely by DFT, which in a few left the potential's cell as it was.", "Without spin–orbit coupling, which lowers free atoms of Tl, Pb, Bi and Po, the cohesive energy is too high.", "The density takes Po's mass number as 209.", "The formation energy is relative to bcc Rb, simple cubic Po and Cl₂ molecules.", "Nearly all the compounds of Po from which the hull is built are copies of like elements' compounds, so a missing competing phase is likelier than usual.", "Polonium has no stable isotope, so this crystal is radioactive.", "Without spin–orbit coupling, the gap in r²SCAN+rVV10 of a compound of Pb, Bi or Po can be far wider than the real one, as it is in PbTe and Bi₂Te₃.", "With spin–orbit coupling a gap in r²SCAN+rVV10 is usually too narrow, so it needn't be nearer the real one than the gap without."], "values": {"formation_energy_eV_per_atom": -1.64, "energy_above_hull_meV_per_atom": 0, "cohesive_energy_eV_per_atom": 2.97, "band_gap_eV": 3.43, "gap_is_direct": false, "least_direct_gap_eV": 3.68, "density_g_per_cm3": 3.65, "volume_Å3_per_atom": 29.93, "magnetic_order": "none", "formation_energy_with_spin_orbit_eV_per_atom": -1.577, "band_gap_with_spin_orbit_eV": 2.42, "least_direct_gap_with_spin_orbit_eV": 2.81, "dimensions_of_bonding": 3, "is_polar": false, "nearest_neighbours_Å": {"Po–Cl": 2.6, "Rb–Cl": 3.62}, "neighbours": {"Rb": "12 Cl at 3.62 Å [RbCl₁₂ cuboctahedron]", "Po": "6 Cl at 2.60 Å [PoCl₆ octahedron]", "Cl": "1 Po at 2.60 Å and 4 Rb at 3.62 Å"}, "lowest_mixture_of_other_formulas": [{"formula": "Rb3PoCl7", "space_group": "Cm", "share_of_atoms": 0.815, "formation_energy_eV_per_atom": -1.693, "structure_is_by_analogy": true}, {"formula": "PoCl4", "space_group": "C2/c", "share_of_atoms": 0.185, "formation_energy_eV_per_atom": -0.914, "structure_is_by_analogy": true}], "energy_above_that_mixture_meV_per_atom": -91}, "structure": {"cell": {"a": 10.251}, "sites": [["Rb", "8c", 0.25, 0.25, 0.25], ["Po", "4a", 0, 0, 0], ["Cl", "24e", 0.2534, 0, 0]], "relaxed_in": "r²SCAN+rVV10", "before_relaxation": {"source": "a guess, made by putting other elements into another crystal's structure, with its cell estimated from like compounds, by learned potentials and a fit to DFT's volumes", "space_group": "Fm-3m", "cell": {"a": 10.346}, "sites": [["Rb", "8c", 0.25, 0.25, 0.25], ["Po", "4a", 0, 0, 0], ["Cl", "24e", 0.2509, 0, 0]]}}, "notes_on_the_results": {"notes": ["Another structure of this formula, one built by analogy with a form of Rb₂TeBr₆, in space group I4/m, is level with the crystal, and has nearly the same volume.", "The relaxed crystal is itself among the listed phases, one built by analogy with a form of Rb₂TeCl₆.", "No moments survive from a start with parallel spins.", "The band gap is indirect, from W to L. The least direct gap lies at L."]}, "run_times": {"relaxation_and_ground_state": ["The learned potential PET-MAD, first guess at the structure, which DFT may not use (9 atoms): 9 s on 4 vCPUs (AMD EPYC).", "Our DFT code, r²SCAN+rVV10 single point, 3 runs (9 atoms): from 11 s (3×3×3 k-mesh) to 34 s (4×4×4 k-mesh, spin-polarised) on 4 vCPUs (Intel Xeon), summing to 58 s.", "Our DFT code, r²SCAN+rVV10 relaxation (9 atoms, 4×4×4 k-mesh, 7 steps): 66 s on 4 vCPUs (Intel Xeon).", "Our DFT code, r²SCAN+rVV10 single point with band energies, 2 runs (9 atoms, 4×4×4 k-mesh): 18 s (bands at 22 k-points) and 20 s (bands at 13 k-points) on 4 vCPUs (Intel Xeon).", "Our DFT code, r²SCAN+rVV10+SOC single point with band energies, 2 runs (9 atoms, 3×3×3 k-mesh): 20 s (bands at 10 k-points) and 1.8 min (with a search for the band edges over many further k-points) on 16 vCPUs (Intel Xeon).", "Together these used 45 vCPU-minutes."]}}